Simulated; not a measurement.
{"formula": "SrCaNi2In4", "space_group": "Amm2", "property": "orbital make-up of the electronic states", "method": {"name": "r²SCAN, with Löwdin's projections of the states", "program": "our DFT code", "known_error": "In our tests on 61 crystals, our DFT code and VASP agreed within 0.05 eV on a centre and 1 point on a share nine times in ten, but another choice of orbitals often changes a share by 10 to 60% of itself, and typically moves a centre by 0.1 eV, or by 0.3 for an early metal's d and 0.7 for a metal's p."}, "notes": ["Our DFT code projects the states on free atoms' orbitals, made orthogonal by Löwdin's method, and our own script averages over energy, so counts and shares are approximate.", "A shell's centre is the mean energy of the middle 80% of its filled states, over all its element's atoms, and its marks are the means around their 10% and 90% points. Its count includes its share of the bonds, so a formally empty shell has one too.", "Energies are from the Fermi level, and states are counted down to −12 eV, or −17 for In 5s and In 5p. A shell may have gaps between its marks, so its centre is a mean and needn't be a level. Weight in a distant band can pull a mark far out, and the centre too.", "Densities of states are of both spins, and are converged to about 5%, except beside narrow peaks and in dips. Those at the Fermi level are averaged over about 0.1 eV, so beside a steep edge they take in its tail.", "The rest of the states lies in shells that aren't named, such as most elements' outer s, or in no orbital, as between the atoms. Most metals' empty p shells aren't projected on, so their neighbours' counts and shares take in part of that weight.", "The empty d shells of Sr and Ca are projected on for the shares, and not for the counts.", "The d shells of Sr and Ca are wide enough to take in part of the neighbours' states, so their weight at the Fermi level can be too high.", "These states are calculated without spin–orbit coupling, which would split In 5p."], "structure": {"cell": {"a": 7.631, "b": 4.356, "c": 10.75}, "sites": [["Sr", "2a", 0, 0, 0], ["Ca", "2b", 0.5, 0, 0.1122], ["Ni", "2a", 0, 0, 0.277], ["Ni", "2b", 0.5, 0, 0.8368], ["In", "4c", 0.2002, 0, 0.7122], ["In", "4c", 0.3077, 0, 0.3989]], "relaxed_in": "r²SCAN", "starting_structure": "a calculated one from the Open Quantum Materials Database"}, "values": {"filled_shells": {"Ni 3d": {"electrons_per_atom": 9.0, "centre_eV": -1.51, "lower_mark_eV": -2.3, "upper_mark_eV": -0.9}, "In 5s": {"electrons_per_atom": 1.3, "centre_eV": -5.67, "lower_mark_eV": -8.2, "upper_mark_eV": -2.0}, "In 5p": {"electrons_per_atom": 2.5, "centre_eV": -2.62, "lower_mark_eV": -6.3, "upper_mark_eV": -0.5}}, "states_at_the_fermi_level_per_eV_per_atom": 0.44, "mean_states_per_eV_per_atom_in_ranges_from_the_fermi_level": {"−1.5 to 0 eV": 1.1, "−0.3 to 0 eV": 0.45, "0 to 0.3 eV": 0.45, "0 to 1.5 eV": 0.37}, "shares_at_the_fermi_level_percent": {"In 5p": 44, "Ni 3d": 24, "Sr 4d": 10, "Ca 3d": 8, "In 5s": 6, "the rest": 8}, "states_at_the_fermi_level_per_eV_per_atom_of_its_element": {"Sr 4d": 0.36, "Ca 3d": 0.29, "Ni 3d": 0.43, "In 5s": 0.049, "In 5p": 0.39}}, "ground_state": {"method": "r²SCAN", "program": "our DFT code", "energy_above_hull_meV_per_atom": 35, "magnetic_order": "none"}, "notes_on_the_results": {"notes": ["Within 1.5 eV of the Fermi level the density of states, per eV and atom and averaged over about 0.1 eV, is highest (3.52) at the lower end of that range. Within 1.5 eV of the Fermi level it is lowest (0.27) at +1.00 eV."]}, "run_times": {"this_property": ["Our DFT code, r²SCAN single point with density of states, 2 runs (8 atoms, 405 k-points, 2,304-point k-mesh for the density of states): 55 to 56 s each on 16 vCPUs (AMD EPYC).", "Of these, the runs added for the analysis of the shells (methods run: r²SCAN) used 15 vCPU-minutes.", "Of these, the runs added for the analysis of the Fermi level (methods run: r²SCAN) used 15 vCPU-minutes.", "A calculation may also rest on runs that weren't added for it."]}}